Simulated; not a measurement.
{"formula": "Rb3IrF6", "space_group": "C2/m", "property": "band gap", "method": {"name": "HSE06, without phonons or spin–orbit coupling, but for the values that name the coupling", "program": "dft", "known_error": "We have no test on such crystals, and in our tests on nine compounds of Pd, Pt or Ir without moments, none an oxide, fluoride or chloride, HSE06 missed the measured gap by 0.3 eV on average, either way."}, "notes": ["If this gap lies between the filled and the empty d levels of Ir, excitations within that shell can absorb light far below it.", "The change that spin–orbit coupling makes to the gap is from HSE06 made self-consistent with it.", "Coordinates of k are in the reciprocal axes of the conventional cell."], "values": {"band_gap_eV": 4.64, "gap_type": "indirect", "valence_top_at": "zone-boundary point k = (1, 0, −0.5)", "conduction_bottom_at": "Γ", "least_direct_gap_eV": 4.71, "least_direct_gap_at": "Γ", "band_gap_with_spin_orbit_eV": 4.19, "least_direct_gap_with_spin_orbit_eV": 4.25}, "structure": {"cell": {"a": 10.799, "b": 6.222, "c": 6.692, "beta": 122.85}, "sites": [["Rb", "2a", 0, 0, 0], ["Rb", "4i", 0.2358, 0, 0.7284], ["Ir", "2d", 0, 0.5, 0.5], ["F", "4i", 0.2945, 0, 0.2029], ["F", "8j", 0.0537, 0.2738, 0.3437]], "relaxed_in": "r²SCAN", "starting_structure": "a calculated one from the Open Quantum Materials Database"}, "ground_state": {"method": "r²SCAN", "program": "dft", "energy_above_hull_meV_per_atom": 10, "band_gap_eV": 3.12, "band_gap_with_spin_orbit_eV": 2.79, "magnetic_order": "none"}, "notes_on_the_results": {"notes": ["The remaining notes are on the crystal's structure and ground state.", "The crystal's relaxation began in space group P-1 with 10 atoms in the primitive cell, and ended within 0.03 Å of the higher symmetry of space group C2/m."]}, "run_times": {"this_property": ["HSE06 single point with band energies, 2 runs (10 atoms, 3×3×3 k-mesh): 12 s (bands at 8 k-points) and 12 s (bands at 3 k-points) on 16 vCPUs (Intel Xeon).", "HSE06+SOC single point with band energies (10 atoms, 3×3×3 k-mesh, bands at 3 k-points): 91 s on 16 vCPUs (Intel Xeon).", "Together these used 31 vCPU-minutes."]}}